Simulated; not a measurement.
{"formula": "TiPdIn2", "space_group": "P4/mmm", "property": "Bader charges", "method": {"name": "r²SCAN, with Bader's analysis of the density", "program": "our DFT code", "known_error": "In our tests on over 100 crystals, our DFT code's and VASP's mean charges of an element differed by 0.01 e in the median, and by about 0.3 e at most, in perchlorates, where our DFT code's match a calculation with all the electrons."}, "notes": ["A Bader charge is not an oxidation state: in a salt it's usually smaller, and in an alloy it also counts how the atoms share the space.", "Our own script averages the atoms' charges, and gives any maximum of the density on a bond between two like atoms of a non-metal or metalloid to those atoms.", "Electrons between the atoms, as in an electride, count as an atom's unless the density has a maximum there."], "caution": "The crystal's structure or ground state is in some doubt; see the notes after the results.", "values": {"mean_charges_e": {"Ti": 0.87, "Pd": -0.63, "In": -0.12}, "mean_basin_volumes_Å3": {"Ti": 14.1, "Pd": 18.4, "In": 20.3}}, "structure": {"cell": {"a": 3.125, "c": 7.496}, "sites": [["Ti", "1a", 0, 0, 0], ["Pd", "1b", 0, 0, 0.5], ["In", "2h", 0.5, 0.5, 0.2661]], "relaxed_in": "r²SCAN", "starting_structure": "a calculated one from the Alexandria database"}, "ground_state": {"method": "r²SCAN", "program": "our DFT code", "energy_above_hull_meV_per_atom": 36, "magnetic_order": "antiferromagnetic"}, "notes_on_the_results": {"notes": ["The remaining notes are on the crystal's structure and ground state.", "Only some starts reach its moments, and DFT often gives such a metal moments that the real one lacks, so this one's may not be real."]}, "run_times": {"this_property": ["Our DFT code, r²SCAN single point with Bader charges (8 atoms, 1,728 k-points, spin-polarised): 37 s on 16 vCPUs (AMD EPYC)."]}}